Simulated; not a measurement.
{"material": "amorphous SiO₂/largely crystalline HfO₂ with an oxide layer of 75% Sn and 25% Nd", "family": "dipole layers between amorphous silica and largely crystalline hafnia", "design": {"dopant": "Sn", "codopant": "Nd", "share": 25}, "added_cations_1e14_per_cm2": {"Nd": 1.81, "Sn": 5.44}, "method": "Learned potentials made this structure. NEP89 quenched the two films, and PET-MAD relaxed them, and then, with every mass set to 25 u, melted the middle of the stack at 5000 K, held it at 3200 K for 4.5 ps, cooled it to 1400 K in 9 ps and then to 100 K, and relaxed it. r²SCAN in our DFT code at 500 eV (PAW, Γ point, dipole correction) then relaxed it for up to 12 steps, towards 0.12 eV/Å. Atoms tagged 0 stayed where the potentials put them, and those tagged 2 moved as one body. The undoped stacks' and crystalline oxides' values were calculated beforehand in our DFT code, with the same PAW files. A threshold shift is the vacuum step of a blank, which is the same stack with a layer of HfO₂, less this stack's. The learned potential is poor for open 4f shells, so it melted La in place of Nd, and only the DFT relaxation tells the two apart. There Nd is trivalent, with its 4f electrons held in the core, so their levels are left out of the gap.", "check_against_measurements": "This method missed its check: for six elements, differences between mean shifts were 0.32 V off, where 0.25 was allowed and predicting no change gives 0.44. That supports a large change's direction, and not its size. The other quantities are unchecked. No measured shift was compared for Nd. No measured shift was compared for Sn.", "limits": "There is no silicon channel, gate metal or fixed charge, and the layer was put at the interface by hand. The potentials have no explicit long-range electrostatics. PET-MAD's energies favour large dipoles more than r²SCAN's do, so it probably exaggerates differences between layers. The slab's free faces can set its gap. The melt's height is fixed by an assumed volume for each oxide, which the added thickness mostly repeats.", "note": "This is one small glass. Its step scatters from glass to glass by 0.6 to 1.2 V, depending on the layer, so only the mean of many is a prediction. A state's shares are as our DFT code divides it among the atoms, and another division would give other shares.", "caution": "Some of these results are doubtful; see the notes after them.", "zero_of_the_shifts": "The blank only adds HfO₂ to HfO₂, which should shift nothing, yet its vacuum step lies 0.26 ± 0.05 V from that of the stack with no layer, for an unknown cause. So the zero of these shifts is unsure by about that much, and those from the blank were mostly more negative than the measured ones. This layer's mean shift is negative from the blank and positive from the stack with no layer, so the calculation doesn't show which way it moves a threshold.", "threshold_shift_of_all_cells_V": {"mean": -0.174, "standard_error": 0.07, "cells": 122, "mean_from_the_stack_with_no_layer": 0.072}, "r2SCAN": {"vacuum_step_hafnia_less_silica_eV": -2.314, "slab_gap_eV": 2.763, "highest_filled_state_shares": {"O": 0.95, "Si": 0.03, "Hf": 0.0, "Nd": 0.01, "Sn": 0.0}, "lowest_empty_state_shares": {"O": 0.57, "Si": 0.02, "Hf": 0.09, "Nd": 0.02, "Sn": 0.3}, "threshold_shift_V": 0.453, "largest_force_left_eV_per_angstrom": 0.174, "dopants": {"Nd": {"effective_coordination_number": 6.01, "oxygen_bond_angstrom": 2.426, "share_of_its_oxygens_on_Si": 0.43, "share_of_its_oxygens_on_Hf": 0.64}, "Sn": {"effective_coordination_number": 5.0, "oxygen_bond_angstrom": 2.032, "share_of_its_oxygens_on_Si": 0.47, "share_of_its_oxygens_on_Hf": 0.63}}, "Si_O_Si_bridges": 39, "oxygens_on_one_Si": 18, "O_O_bonds": 0}, "structure_from_the_learned_potentials": {"cell_angstrom": [10.5, 10.5, 29.0], "elements": "O O O O Si O Si O O O O O Si O O Si Si Si O Si Si O O O Si O Si O O Si O O O Si O O O O O Si Si O O Si O O O O O Si Si O O O O O O Si Si O Si O O O Si Si O O Si O O Si O Hf Hf O O O O O O O O O O O O Hf O O Hf Hf O O O Hf Hf O O Hf O Hf Hf O Hf Hf Hf Hf O O Hf O Hf O O O O O O O O O O Hf O O O O Hf Hf Hf Hf O O O O Hf O Hf O O Hf O O O O Nd O Sn O Sn Sn O O O O Nd Sn O O Sn O O O Sn O O", "tags": "01001111001000010100011011110001001000001110110010001011111100011010110121211222221112211222122211121112112111222212111121112122211212222221211111111111111111111111111", "positions_angstrom": [[7.958, 3.794, 7.539], [6.267, 8.732, 9.936], [5.118, 6.359, 5.239], [9.864, 5.05, 5.988], [2.974, 9.537, 9.532], [1.002, 2.736, 9.768], [4.447, 4.21, 10.199], [1.105, 4.462, 16.155], [9.252, 0.925, 7.69], [0.346, 1.408, 5.557], [4.279, 3.518, 11.682], [6.62, 9.999, 7.553], [1.799, 3.466, 8.501], [5.679, 4.941, 7.328], [5.818, 0.955, 5.38], [0.445, 6.813, 11.836], [1.825, 1.175, 6.235], [8.875, 6.215, 16.779], [1.164, 7.209, 6.446], [4.845, 2.131, 5.931], [5.746, 4.946, 5.695], [5.928, 3.798, 9.581], [6.384, 7.306, 12.123], [1.703, 10.051, 6.24], [0.996, 1.212, 10.38], [2.428, 9.584, 17.668], [7.253, 7.879, 10.91], [5.95, 2.251, 13.222], [5.318, 7.782, 7.569], [0.31, 5.913, 7.02], [3.46, 8.271, 5.894], [0.25, 1.28, 11.852], [8.858, 8.914, 8.719], [5.643, 9.071, 8.502], [3.288, 8.326, 10.584], [2.117, 8.838, 8.319], [7.311, 4.863, 5.23], [4.976, 3.59, 5.179], [1.847, 2.175, 7.523], [2.095, 8.552, 6.721], [9.302, 7.44, 9.292], [0.683, 8.084, 12.882], [8.234, 0.64, 10.218], [9.296, 1.217, 6.061], [10.09, 5.68, 12.59], [3.27, 3.79, 9.141], [4.357, 10.012, 8.82], [9.771, 6.56, 8.045], [7.963, 6.777, 9.946], [6.4, 3.652, 8.012], [5.002, 7.804, 5.969], [8.697, 2.614, 5.485], [10.445, 7.44, 10.423], [8.28, 0.032, 5.511], [2.596, 9.053, 14.507], [5.338, 0.496, 15.151], [4.3, 5.831, 10.404], [9.133, 0.003, 9.007], [5.898, 0.68, 13.586], [1.857, 6.146, 11.333], [6.719, 10.214, 5.916], [3.318, 1.574, 5.657], [5.481, 2.404, 7.441], [9.85, 10.479, 13.746], [1.391, 7.97, 14.356], [8.514, 4.124, 6.043], [2.423, 0.382, 10.295], [6.064, 8.851, 5.291], [4.925, 3.543, 13.2], [3.728, 7.066, 12.777], [1.253, 4.799, 7.752], [3.305, 6.818, 11.216], [6.3, 2.494, 21.998], [6.456, 8.005, 18.37], [7.765, 2.492, 23.39], [9.91, 0.819, 20.129], [10.31, 4.235, 20.008], [1.047, 5.994, 22.001], [1.047, 9.499, 21.997], [1.05, 2.497, 22.007], [9.023, 9.507, 21.8], [3.811, 7.748, 23.756], [6.396, 3.49, 16.322], [9.973, 2.631, 17.864], [0.569, 0.94, 15.866], [6.617, 4.24, 23.82], [3.774, 9.508, 21.801], [0.918, 4.228, 18.026], [3.237, 0.967, 16.538], [3.809, 4.246, 23.767], [5.187, 7.742, 22.291], [7.77, 5.991, 23.389], [1.336, 3.386, 13.582], [1.372, 7.747, 23.809], [9.025, 2.495, 21.808], [5.181, 0.744, 22.29], [6.287, 4.12, 18.522], [2.492, 7.784, 19.455], [4.998, 7.884, 20.12], [10.431, 0.747, 22.292], [4.935, 9.288, 17.889], [3.82, 9.389, 16.101], [3.671, 9.517, 19.549], [6.622, 7.742, 23.816], [3.877, 6.152, 19.627], [8.338, 2.747, 16.458], [7.77, 9.496, 23.386], [3.661, 2.248, 19.711], [4.891, 0.732, 20.156], [1.744, 6.362, 14.411], [2.519, 5.994, 23.386], [6.297, 9.494, 22.001], [2.518, 2.496, 23.395], [9.057, 4.246, 23.763], [0.452, 8.198, 15.705], [1.366, 0.744, 23.819], [10.139, 7.708, 20.186], [7.673, 4.308, 20.071], [2.396, 0.61, 19.661], [8.208, 5.006, 17.683], [9.056, 0.744, 23.765], [4.734, 2.776, 18.065], [2.384, 5.301, 18.739], [8.975, 5.933, 19.75], [6.614, 0.744, 23.815], [7.459, 2.391, 18.451], [3.808, 0.747, 23.763], [1.369, 4.248, 23.821], [10.434, 7.747, 22.288], [8.953, 2.626, 19.687], [1.412, 0.843, 17.655], [10.433, 4.244, 22.295], [7.515, 7.145, 19.757], [9.024, 5.997, 21.804], [9.062, 7.748, 23.757], [3.777, 5.992, 21.804], [2.518, 9.499, 23.385], [3.774, 2.499, 21.809], [5.182, 4.241, 22.295], [3.037, 7.412, 16.671], [6.298, 5.99, 22.004], [0.353, 1.776, 14.059], [4.799, 4.218, 20.119], [7.598, 9.609, 18.721], [10.471, 9.526, 18.002], [3.956, 3.196, 14.562], [3.9, 5.802, 15.137], [4.874, 10.263, 12.701], [8.89, 0.052, 12.026], [7.915, 7.519, 16.89], [9.282, 9.458, 19.66], [1.324, 7.856, 17.68], [2.069, 2.652, 18.393], [9.441, 3.039, 14.725], [5.419, 4.99, 13.608], [9.238, 5.818, 15.304], [8.96, 9.6, 15.707], [5.131, 8.371, 13.142], [5.385, 6.009, 18.179], [7.354, 0.028, 13.408], [4.774, 2.204, 16.117], [7.954, 0.96, 16.158], [5.158, 8.086, 15.098], [0.136, 0.087, 9.591], [0.255, 4.884, 14.325], [8.456, 8.707, 11.594], [10.234, 6.371, 17.854]]}, "structure_after_r2SCAN": {"cell_angstrom": [10.5, 10.5, 29.0], "elements": "O O O O Si O Si O O O O O Si O O Si Si Si O Si Si O O O Si O Si O O Si O O O Si O O O O O Si Si O O Si O O O O O Si Si O O O O O O Si Si O Si O O O Si Si O O Si O O Si O Hf Hf O O O O O O O O O O O O Hf O O Hf Hf O O O Hf Hf O O Hf O Hf Hf O Hf Hf Hf Hf O O Hf O Hf O O O O O O O O O O Hf O O O O Hf Hf Hf Hf O O O O Hf O Hf O O Hf O O O O Nd O Sn O Sn Sn O O O O Nd Sn O O Sn O O O Sn O O", "tags": "01001111001000010100011011110001001000001110110010001011111100011010110121211222221112211222122211121112112111222212111121112122211212222221211111111111111111111111111", "positions_angstrom": [[7.958, 3.794, 7.539], [6.271, 8.716, 9.94], [5.118, 6.359, 5.239], [9.864, 5.05, 5.988], [2.973, 9.549, 9.514], [1.003, 2.744, 9.761], [4.444, 4.249, 10.137], [1.41, 4.608, 15.86], [9.252, 0.925, 7.69], [0.346, 1.408, 5.557], [4.226, 3.554, 11.598], [6.62, 9.999, 7.553], [1.799, 3.466, 8.501], [5.679, 4.941, 7.328], [5.818, 0.955, 5.38], [0.464, 6.916, 11.744], [1.825, 1.175, 6.235], [8.885, 6.42, 16.497], [1.164, 7.209, 6.446], [4.845, 2.131, 5.931], [5.746, 4.946, 5.695], [5.933, 3.816, 9.574], [6.464, 7.31, 12.127], [1.703, 10.051, 6.24], [1.009, 1.206, 10.325], [2.467, 9.735, 17.445], [7.295, 7.86, 10.876], [5.932, 2.32, 13.101], [5.318, 7.782, 7.569], [0.31, 5.913, 7.02], [3.46, 8.271, 5.894], [0.258, 1.241, 11.787], [8.858, 8.914, 8.719], [5.643, 9.071, 8.502], [3.308, 8.361, 10.571], [2.117, 8.838, 8.319], [7.311, 4.863, 5.23], [4.976, 3.59, 5.179], [1.847, 2.175, 7.523], [2.095, 8.552, 6.721], [9.313, 7.45, 9.266], [0.641, 8.243, 12.724], [8.239, 0.648, 10.191], [9.296, 1.217, 6.061], [10.073, 5.802, 12.484], [3.276, 3.816, 9.091], [4.357, 10.012, 8.82], [9.771, 6.56, 8.045], [7.998, 6.753, 9.929], [6.4, 3.652, 8.012], [5.002, 7.804, 5.969], [8.697, 2.614, 5.485], [10.519, 7.495, 10.313], [8.28, 0.032, 5.511], [2.46, 9.233, 14.401], [5.294, 0.604, 15.0], [4.311, 5.871, 10.357], [9.144, -0.003, 8.99], [5.807, 0.747, 13.417], [1.88, 6.201, 11.33], [6.719, 10.214, 5.916], [3.318, 1.574, 5.657], [5.481, 2.404, 7.441], [9.729, 10.591, 13.714], [1.296, 8.113, 14.214], [8.514, 4.124, 6.043], [2.436, 0.401, 10.263], [6.064, 8.851, 5.291], [4.918, 3.635, 13.075], [3.785, 7.15, 12.731], [1.253, 4.799, 7.752], [3.331, 6.855, 11.184], [6.323, 2.748, 21.675], [6.481, 8.197, 17.967], [7.788, 2.746, 23.067], [9.859, 1.05, 19.752], [10.298, 4.51, 19.72], [1.07, 6.249, 21.678], [1.071, 9.753, 21.674], [1.073, 2.752, 21.684], [9.046, 9.762, 21.477], [3.834, 8.002, 23.433], [6.336, 3.788, 16.067], [9.867, 3.087, 17.492], [0.508, 1.081, 15.742], [6.64, 4.494, 23.497], [3.797, 9.763, 21.478], [0.951, 4.459, 17.704], [3.252, 1.158, 16.377], [3.833, 4.5, 23.444], [5.21, 7.997, 21.968], [7.793, 6.245, 23.066], [1.411, 3.414, 13.322], [1.396, 8.001, 23.486], [9.049, 2.749, 21.485], [5.204, 0.999, 21.967], [6.274, 4.366, 18.235], [2.526, 8.016, 19.254], [5.063, 8.117, 19.81], [10.454, 1.002, 21.969], [4.992, 9.5, 17.613], [3.812, 9.554, 15.857], [3.733, 9.738, 19.271], [6.646, 7.996, 23.493], [3.891, 6.405, 19.322], [8.306, 3.118, 16.05], [7.793, 9.75, 23.063], [3.649, 2.485, 19.426], [4.926, 0.991, 19.835], [1.702, 6.52, 14.218], [2.543, 6.249, 23.063], [6.32, 9.748, 21.678], [2.541, 2.75, 23.072], [9.08, 4.5, 23.44], [0.327, 8.273, 15.546], [1.389, 0.999, 23.496], [10.202, 7.945, 19.868], [7.649, 4.569, 19.81], [2.434, 0.805, 19.421], [8.063, 5.428, 17.526], [9.08, 0.998, 23.442], [4.676, 3.058, 17.784], [2.361, 5.536, 18.524], [8.946, 6.171, 19.443], [6.637, 0.999, 23.492], [7.434, 2.666, 18.136], [3.831, 1.002, 23.44], [1.392, 4.503, 23.498], [10.458, 8.002, 21.965], [8.941, 2.892, 19.345], [1.471, 1.0, 17.461], [10.457, 4.498, 21.972], [7.654, 7.633, 19.431], [9.047, 6.251, 21.481], [9.085, 8.003, 23.434], [3.8, 6.246, 21.481], [2.542, 9.753, 23.062], [3.798, 2.754, 21.486], [5.205, 4.495, 21.972], [3.028, 7.535, 16.503], [6.321, 6.244, 21.681], [0.418, 1.814, 13.846], [4.806, 4.474, 19.82], [7.722, 9.862, 18.116], [10.538, 9.72, 17.8], [3.922, 3.315, 14.407], [3.814, 5.906, 14.921], [4.705, 10.333, 12.619], [8.84, 0.032, 11.982], [7.978, 7.76, 16.434], [9.213, 9.638, 19.36], [1.332, 8.023, 17.496], [1.979, 2.849, 18.221], [9.524, 3.135, 14.368], [5.431, 5.07, 13.472], [9.235, 5.524, 15.243], [9.025, 9.951, 15.815], [5.216, 8.47, 13.004], [5.411, 6.285, 17.882], [7.175, -0.057, 13.177], [4.814, 2.363, 15.91], [7.884, 1.353, 15.738], [5.128, 8.198, 14.959], [0.157, 0.08, 9.539], [0.342, 4.898, 14.088], [8.528, 8.685, 11.513], [10.232, 6.538, 17.58]]}, "notes_on_the_results": {"known_limit": "Where our DFT code holds a lanthanide's 4f shell in the core, it uses pslibrary's PAW files with an added f projector. That projector was set by agreement with VASP, so a repeat in VASP isn't wholly independent. "}, "run_times": ["melt and quench of 2 cells with the learned potential PET-MAD, 64 runs (167 atoms): 2,183 to 5,127 s each on 4 vCPUs (AMD EPYC, Intel Xeon).", "r²SCAN relaxation in our DFT code, 128 runs (167 atoms): 126 to 1,354 s each on 16 vCPUs (AMD EPYC, Intel Xeon).", "HSE06 single point in our DFT code, 3 runs (167 atoms): 932 to 1,155 s each on 16 vCPUs (Intel Xeon)."]}